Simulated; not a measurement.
{"property": "formation energy and charge levels of a defect in a 2D semiconductor or insulator", "host": "monolayer MoSe₂ (2H)", "formula": "MoSe2", "defect": "Cu on a site of Mo", "symbol": "Cu_Mo", "series": ["Atoms on a site of Mo, in monolayer MoSe₂, with what is put in changing", "Monolayers with Cu on the site of a cation, with the host changing"], "method": "Plane-wave PAW DFT in our DFT code, on a free-standing monolayer that repeats only in its plane, with no symmetry and no vibrations. r²SCAN+rVV10 made 99 rough relaxations in a cell of 48 sites at one k-point, from different sites, remade bonds, random moves and net spins, and from the lowest neutral shapes among 120 relaxations in the learned potential PET-MAD and in another. r²SCAN+rVV10 relaxed the lowest few at each charge in the main cell of 108 sites at Γ, and HSE06, which has no dispersion here, relaxed the lowest few of those, and each charge's shape at the next. r²SCAN+rVV10 also tried HSE06's lowest. rev-vdW-DF2 relaxed only r²SCAN+rVV10's lowest, or failing that HSE06's. Each of these three functionals has its own lattice, which is held. Forces were brought under 0.025 eV/Å. The charges from −2 to +2 were tried. The screened hybrid is a single point on HSE06's structure. It is r²SCAN with a share of exact exchange that follows the sheet's calculated screening, from 6% at short range to 100% at long range. Spin–orbit coupling is only in the values that name it, which are single points with any moment along the normal. Each listed charge's lowest state in the main cell was tested by our DFT code's search for lower electronic states. A charged cell is corrected to a lone defect by our own form of the dielectric-slab correction (after Komsa and others, Phys. Rev. X 4, 031044), with r²SCAN+rVV10's static polarisabilities and the far atoms' potentials. The large cell has 243 sites.", "lab_check_and_known_error": "This kind missed its lab check for levels, sites and ionisation energies, and passed it for the type of doping. The levels were measured by tunnelling in Mo and W dichalcogenides on substrates, while these sheets are free, and are themselves uncertain by 0.1 to 0.35 eV. With spin–orbit shifts added, HSE06's one-electron levels missed 21 measured depths by 0.30 eV on average (14% of the gap, against a mark of 10%), mostly by being shallower, and ordered 87% of clearly different pairs rightly. Its charge transition levels missed 12 by 0.29 eV (15%), the screened hybrid's by 0.27 (14%), and both ordered only 55% rightly. HSE06 had the measured type of doping in 24 of 26 cases, and the site, shape or spin in 10 of 14, some of them measured on thicker crystals, and two hosts' ionisation energies missed by 3% on average. Before doubtful measurements were set aside those were 25 of 29, 10 of 15 and, for three hosts, 6%. No formation energy was checked against a measurement. In r²SCAN+rVV10, and mostly in Mo and W dichalcogenides, a cell about twice as large moved formation energies and levels by 0.02 eV on average (under 1% of the mean energy or gap), though a shallow carrier's can move by 0.2. In that functional VASP repeated 49 formation energies to 0.02 eV on average (0.7% of their mean size), and 99 levels to under 0.01 eV (0.3% of the gap). In 59 cases from across this kind, a search with three times the starts found an HSE06 state that was over 0.1 eV lower (4% of a typical gap) at 10 of 195 charges, by up to 0.85 eV, though at none in a Mo or W dichalcogenide.", "definitions": "A defect counts as named while its guests stay near their sites and no other atom leaves its own by most of a bond. Other defects of the same atoms, such as swaps, weren't searched in full. Charge transition levels are thermodynamic, between the lowest shapes and spins found at each charge, and include the weakly screened energy of charging a sheet in vacuum. Of the band gaps, only the screened hybrid's and G₀W₀'s have that energy too, so a level just beyond another method's edge (a negative depth) can be inside a free sheet's gap. The screened hybrid's depths can be a few tenths of an eV too large, as its gap is mostly wider than G₀W₀'s and lacks spin–orbit coupling. A substrate or a dielectric would narrow the gap, and make donors and acceptors shallower. A carrier spreads over the cell if its mean weight on the outer half of the atoms is over 60% of that on all. A charge that is only such a carrier isn't counted, and a method that doesn't hold a charge has no value for its levels. A defect that is positive at mid-gap acts as a donor, and one that is negative as an acceptor, while a neutral one may still be a deep trap. There two charges are given where a level lies within 0.1 eV, and a neutral defect's spread carrier counts as given up. The screening length is 2π times the in-plane polarisability. One-electron levels are Kohn–Sham eigenvalues above that method's valence band, aligned by the far atoms with no charge correction. They're among the ten bands on either side of the last filled one, less those that spread over the cell. Without spin or spin–orbit coupling each holds two electrons. HSE06's solid reservoirs have r²SCAN+rVV10's cells, which are scaled to its own minimum unless they hold layers, chains or molecules. In a limit that is rich in one of the host's elements, the monolayer sets the other's, and no further compound is considered. A method in which the monolayer is unstable against its elements has no such limits. Heights count from the bent sheet, and nearest atoms are in Å from the defect's middle, with z along the normal. Moments are Hirshfeld's. A small v is a vacancy.", "notes": ["Cu_Mo(-2) has another spin within 0.05 eV in HSE06, so its spin is undecided.", "Cu_Mo(-2) has opposed moments in HSE06, which favours them, so it may be a broken-symmetry stand-in for the true spin state. Its largest moment is 0.6 μB there, and 0.5 in r²SCAN+rVV10.", "In HSE06 the level to the charge +2 lies well inside the valence band, and isn't listed.", "In the screened hybrid the charge -2 is stable over less than 0.15 eV, which is within the method's error."], "host_values": {"lattice_constants_Å": {"HSE06": [3.281], "r²SCAN+rVV10": [3.304], "rev-vdW-DF2": [3.304]}, "bonds_in_HSE06_Å": {"Mo–Se": [2.51]}, "band_gap_eV": {"HSE06": 1.98, "screened hybrid": 2.44, "r²SCAN+rVV10": 1.57, "rev-vdW-DF2": 1.49, "r²SCAN+rVV10 with spin–orbit coupling": 1.46, "G₀W₀ from r²SCAN, on HSE06's structure": 2.18}, "valence_band_from_the_vacuum_eV": {"HSE06": -5.72, "screened hybrid": -5.99, "r²SCAN+rVV10": -5.58, "rev-vdW-DF2": -5.53, "r²SCAN+rVV10 with spin–orbit coupling": -5.48}, "static_screening_length_in_r²SCAN+rVV10_Å": 49.5, "carriers_trapped_by_the_perfect_sheet": {"about": "In the same cells and methods, the sheet with no defect was searched for a pair of holes or of electrons that traps itself, from joined atoms and broken bonds, and in HSE06 for a single carrier, from a few distortions. A positive depth means that they are lower trapped than in the band, and a negative one that the state is metastable. No barrier to trapping was calculated, and none of this was checked against a measurement.", "states": [{"carriers": "an electron", "structure_in_HSE06": "No bond is made or broken. The largest moment is 0.53 μB, on Mo.", "transition": "(0/-1)", "below_the_conduction_band_eV": {"HSE06": -0.29, "screened hybrid": -0.07}}]}, "formation_energy_eV_per_formula_unit": {"HSE06": -2.31, "r²SCAN+rVV10": -2.05, "rev-vdW-DF2": -1.85}}, "formation_energy_when_neutral_eV": {"from fcc Cu and bcc Mo": {"HSE06": 5.17, "r²SCAN+rVV10": 4.87, "rev-vdW-DF2": 4.94, "r²SCAN+rVV10 in the large cell": 4.88}, "on the two limits": "They are lower bounds, since a guest's own compounds with the host's elements may form first, which can raise them by several eV.", "Mo-rich, with Cu from fcc Cu": {"HSE06": 5.17, "r²SCAN+rVV10": 4.87, "rev-vdW-DF2": 4.94}, "Se-rich, with Cu from fcc Cu": {"HSE06": 2.86, "r²SCAN+rVV10": 2.83, "rev-vdW-DF2": 3.09}}, "charge_with_the_Fermi_level_at_mid_gap": {"HSE06": "0", "screened hybrid": "0", "r²SCAN+rVV10": "0", "rev-vdW-DF2": "0"}, "charges_stable_within_the_gap": {"HSE06": [1, 0, -1], "screened hybrid": [1, 0, -1, -2]}, "charge_transition_levels": [{"transition": "(+1/0)", "from_the_vacuum_eV": {"HSE06": -5.53, "screened hybrid": -5.53, "r²SCAN+rVV10": -5.54, "rev-vdW-DF2": -5.46, "r²SCAN+rVV10 with spin–orbit coupling": -5.53, "r²SCAN+rVV10 in the large cell": -5.55}, "above_the_valence_band_eV": {"HSE06": 0.19, "screened hybrid": 0.45, "r²SCAN+rVV10": 0.04, "rev-vdW-DF2": 0.08, "r²SCAN+rVV10 with spin–orbit coupling": -0.05, "r²SCAN+rVV10 in the large cell": 0.03}, "below_the_conduction_band_eV": {"HSE06": 1.78, "screened hybrid": 1.98, "r²SCAN+rVV10": 1.53, "rev-vdW-DF2": 1.42, "r²SCAN+rVV10 with spin–orbit coupling": 1.51, "r²SCAN+rVV10 in the large cell": 1.54}}, {"transition": "(0/-1)", "from_the_vacuum_eV": {"HSE06": -4.48, "screened hybrid": -4.49, "r²SCAN+rVV10": -4.55, "rev-vdW-DF2": -4.59, "r²SCAN+rVV10 with spin–orbit coupling": -4.55, "r²SCAN+rVV10 in the large cell": -4.55}, "above_the_valence_band_eV": {"HSE06": 1.25, "screened hybrid": 1.49, "r²SCAN+rVV10": 1.03, "rev-vdW-DF2": 0.95, "r²SCAN+rVV10 with spin–orbit coupling": 0.93, "r²SCAN+rVV10 in the large cell": 1.03}, "below_the_conduction_band_eV": {"HSE06": 0.73, "screened hybrid": 0.94, "r²SCAN+rVV10": 0.54, "rev-vdW-DF2": 0.55, "r²SCAN+rVV10 with spin–orbit coupling": 0.53, "r²SCAN+rVV10 in the large cell": 0.54}}, {"transition": "(-1/-2)", "from_the_vacuum_eV": {"HSE06": -3.63, "screened hybrid": -3.62, "r²SCAN+rVV10": -3.67, "rev-vdW-DF2": -3.81, "r²SCAN+rVV10 with spin–orbit coupling": -3.66, "r²SCAN+rVV10 in the large cell": -3.7}, "above_the_valence_band_eV": {"HSE06": 2.09, "screened hybrid": 2.36, "r²SCAN+rVV10": 1.91, "rev-vdW-DF2": 1.73, "r²SCAN+rVV10 with spin–orbit coupling": 1.82, "r²SCAN+rVV10 in the large cell": 1.88}, "below_the_conduction_band_eV": {"HSE06": -0.11, "screened hybrid": 0.07, "r²SCAN+rVV10": -0.34, "rev-vdW-DF2": -0.23, "r²SCAN+rVV10 with spin–orbit coupling": -0.35, "r²SCAN+rVV10 in the large cell": -0.31}, "notes_on_the_results": {"caution": ["In HSE06 and the screened hybrid the perfect sheet's own level for trapped electrons is deeper than this one or within 0.2 eV of it, so in this step the defect holds them little better, if at all."]}}], "agreement_of_the_methods": "HSE06, r²SCAN+rVV10 and rev-vdW-DF2 agree on the sign of the formation energy from the elements, and span 0.30 eV, or 6% of the largest. HSE06, screened hybrid, r²SCAN+rVV10 and rev-vdW-DF2 agree on its charge at mid-gap. From the vacuum, the 4 functionals' (+1/0) levels span 0.08 eV, or 4% of HSE06's gap. From the vacuum, the 4 functionals' (0/-1) levels span 0.11 eV, or 6% of HSE06's gap. From the vacuum, the 4 functionals' (-1/-2) levels span 0.19 eV, or 10% of HSE06's gap.", "states": [{"charge": 1, "method": "HSE06", "net_spin_μB": 4, "structure": "One Cu lies 0.27 Å sideways from a site of Mo, with 6 Se at 2.48 (×4) and 2.64 (×2) Å and 4 Mo at 3.10 (×2) and 3.41 (×2) Å.", "largest_moments_μB": ["Mo 0.44", "Mo 0.44", "Mo 0.42", "Mo 0.42", "Cu 0.41", "Se 0.38", "Se 0.38"], "Bader_charges_e": ["Cu +0.46"], "one_electron_levels_in_the_gap_eV": {"HSE06": ["0.01: up, filled, 70% on Mo, 28% on Se", "0.86: up, empty, 61% on Mo, 33% on Se, 6% on Cu", "1.74: up, empty, 76% on Mo, 24% on Se", "1.01: down, empty, 54% on Mo, 39% on Se, 7% on Cu", "1.11 (×2): down, empty, 56% on Se, 37% on Mo, 6% on Cu", "1.21: down, empty, 70% on Se, 21% on Cu, 9% on Mo", "1.31: down, empty, 66% on Mo, 30% on Se"], "r²SCAN+rVV10 with spin–orbit coupling": ["0.03: filled", "0.38: empty", "0.54: empty", "0.58: empty", "0.64 (×2): empty", "0.76: empty", "1.28: empty"]}, "charge_correction_eV": 0.7, "nearest_atoms": ["Cu 0.00 0.00 0.00", "Se -1.83 -1.06 -1.58", "Se -1.83 -1.06 1.59", "Se -0.27 1.85 1.63", "Se 1.47 -1.16 -1.63", "Se -0.27 1.85 -1.64", "Se 1.47 -1.16 1.64", "Mo 1.38 2.78 0.00", "Mo 3.10 -0.20 0.00", "Mo -1.89 -3.03 0.00", "Mo -3.57 -0.12 0.00", "Mo 1.46 -3.08 0.00", "Mo -1.93 2.80 0.00", "Se 3.01 1.74 1.63", "Se 3.01 1.74 -1.63"], "next_states_found": [{"higher_by_eV": {"HSE06": 0.17}, "net_spin_μB": 4, "structure": "One Cu lies 0.47 Å sideways from a site of Mo, with 6 Se at 2.36 (×4), 2.85 and 2.87 Å and 4 Mo at 3.00 (×2) and 3.41 (×2) Å."}, {"higher_by_eV": {"HSE06": 0.19}, "net_spin_μB": 2, "structure": "One Cu lies 0.20 Å along the normal and 0.44 Å sideways from a site of Mo, with 5 Se at 2.42 (×2), 2.48 (×2) and 2.54 Å and 4 Mo at 2.98 (×2) and 3.41 (×2) Å. From it, that site's other neighbours are 1 Se at 3.20 Å. Its moments are opposed (a broken-symmetry state), so this isn't a true gap between multiplets."}]}, {"charge": 0, "method": "HSE06", "net_spin_μB": 5, "structure": "One Cu lies on a site of Mo, with 6 Se at 2.52 Å and 6 Mo at 3.36 Å.", "largest_moments_μB": ["Cu 0.50", "Mo 0.41", "Mo 0.41", "Mo 0.41", "Mo 0.41", "Mo 0.41", "Mo 0.41"], "Bader_charges_e": ["Cu +0.50"], "one_electron_levels_in_the_gap_eV": {"HSE06": ["0.12: up, filled, 67% on Mo, 29% on Se", "0.20 (×2): up, filled, 64% on Mo, 33% on Se", "1.72: up, empty, 76% on Mo, 24% on Se", "1.38 (×4): down, empty, 54% on Se, 35% on Mo, 11% on Cu", "1.46: down, empty, 69% on Mo, 26% on Se, 5% on Cu"], "r²SCAN+rVV10 with spin–orbit coupling": ["0.03 (×2): filled", "0.12 (×2): filled", "0.21: filled", "0.82 (×2): empty", "0.86: empty", "0.90 (×2): empty", "1.28: empty"]}, "nearest_atoms": ["Cu 0.00 0.00 0.00", "Se 1.67 -0.97 1.62", "Se 1.68 -0.97 -1.62", "Se 0.00 1.93 -1.62", "Se 0.00 1.94 1.62", "Se -1.68 -0.97 1.62", "Se -1.68 -0.97 -1.62", "Mo 1.69 -2.90 0.00", "Mo -1.67 2.92 0.00", "Mo 3.36 -0.02 0.00", "Mo 1.67 2.92 0.00", "Mo -3.36 -0.02 0.00", "Mo -1.70 -2.91 0.00"], "next_states_found": [{"higher_by_eV": {"HSE06": 0.23}, "net_spin_μB": 1, "structure": "One Cu lies 0.22 Å along the normal and 0.48 Å sideways from a site of Mo, with 5 Se at 2.42 (×2), 2.44, 2.46 and 2.54 Å and 3 Mo at 2.96 (×2) and 3.41 Å. From it, that site's other neighbours are 1 Se at 3.27 Å. Its moments are opposed (a broken-symmetry state), so this isn't a true gap between multiplets."}, {"higher_by_eV": {"HSE06": 0.25}, "net_spin_μB": 3, "structure": "One Cu lies 0.20 Å along the normal and 0.46 Å sideways from a site of Mo, with 5 Se at 2.35 (×4) and 2.70 Å and 4 Mo at 3.01 (×2) and 3.40 (×2) Å. From it, that site's other neighbours are 1 Se at 3.28 Å."}]}, {"charge": -1, "method": "HSE06", "net_spin_μB": 4, "structure": "One Cu lies 0.19 Å along the normal and 0.43 Å sideways from a site of Mo, with 5 Se at 2.42 (×2), 2.45 (×2) and 2.62 Å and 4 Mo at 3.00 (×2) and 3.40 (×2) Å. From it, that site's other neighbours are 1 Se at 3.24 Å.", "largest_moments_μB": ["Mo 0.51", "Mo 0.50", "Cu 0.46", "Mo 0.41", "Mo 0.41", "Mo 0.33", "Mo 0.33"], "Bader_charges_e": ["Cu +0.50"], "one_electron_levels_in_the_gap_eV": {"HSE06": ["0.22: up, filled, 48% on Se, 45% on Mo, 7% on Cu", "0.31: up, filled, 60% on Se, 34% on Mo, 5% on Cu", "0.40 (×2): up, filled, 57% on Se, 36% on Mo, 7% on Cu", "0.48: up, filled, 53% on Mo, 42% on Se, 5% on Cu", "1.75: up, empty, 75% on Mo, 25% on Se", "0.53: down, filled, 82% on Se, 13% on Mo, 5% on Cu", "1.50 (×2): down, empty, 58% on Mo, 35% on Se, 6% on Cu", "1.67: down, empty, 68% on Mo, 28% on Se", "1.85: down, empty, 61% on Se, 26% on Cu, 13% on Mo"], "r²SCAN+rVV10 with spin–orbit coupling": ["0.21: filled", "0.27: filled", "0.38: filled", "0.41: filled", "0.47 (×2): filled", "0.96: empty", "1.03: empty", "1.11: empty", "1.20: empty", "1.34: empty"]}, "charge_correction_eV": 0.75, "nearest_atoms": ["Cu 0.00 0.00 0.21", "Se -1.99 -1.15 1.48", "Se 1.39 -1.24 1.75", "Se -0.38 1.82 1.75", "Se -0.37 1.68 -1.54", "Se 1.27 -1.16 -1.54", "Se -2.19 -1.26 -1.82", "Mo 2.99 -0.24 0.08", "Mo 1.29 2.71 0.07", "Mo -3.72 -0.26 -0.09", "Mo -2.09 -3.09 -0.09", "Mo -2.02 2.72 0.03", "Mo 1.35 -3.11 0.03", "Se 2.92 1.69 1.70", "Se 2.90 1.67 -1.57"], "next_states_found": [{"higher_by_eV": {"HSE06": 0.03}, "net_spin_μB": 4, "structure": "One Cu lies 0.43 Å sideways from a site of Mo, with 6 Se at 2.43 (×4) and 2.92 (×2) Å and 4 Mo at 3.00 (×2) and 3.38 (×2) Å."}, {"higher_by_eV": {"HSE06": 0.12}, "net_spin_μB": 2, "structure": "One Cu lies 0.22 Å along the normal and 0.46 Å sideways from a site of Mo, with 5 Se at 2.42 (×4) and 2.62 Å and 4 Mo at 2.99 (×2) and 3.41 (×2) Å. From it, that site's other neighbours are 1 Se at 3.29 Å."}]}, {"charge": -2, "method": "HSE06", "net_spin_μB": 1, "structure": "One Cu lies 0.20 Å along the normal and 0.55 Å sideways from a site of Mo, with 5 Se at 2.42 (×4) and 2.64 Å and 2 Mo at 2.92 Å. From it, that site's other neighbours are 1 Se at 3.31 Å.", "largest_moments_μB": ["Mo -0.64", "Mo -0.64", "Mo 0.38", "Mo 0.38", "Cu 0.37", "Mo 0.29", "Mo 0.29"], "Bader_charges_e": ["Cu +0.50"], "one_electron_levels_in_the_gap_eV": {"HSE06": ["0.50 (×2): up, filled, 59% on Se, 33% on Mo, 8% on Cu", "0.65 (×2): up, filled, 55% on Se, 40% on Mo, 5% on Cu", "1.60: up, empty, 57% on Mo, 40% on Se", "0.43: down, filled, 70% on Se, 27% on Mo", "0.55: down, filled, 48% on Se, 47% on Mo, 5% on Cu", "0.69: down, filled, 59% on Mo, 37% on Se", "1.59: down, empty, 57% on Mo, 34% on Se, 9% on Cu", "1.96: down, empty, 61% on Se, 27% on Cu, 12% on Mo"], "r²SCAN+rVV10 with spin–orbit coupling": ["0.41: filled", "0.45: filled", "0.54: filled", "0.59: filled", "0.63 (×2): filled", "0.72: filled", "1.13 (×2): empty", "1.32: empty"]}, "charge_correction_eV": 2.95, "nearest_atoms": ["Cu 0.00 0.00 0.23", "Se -2.04 -1.18 1.43", "Se -0.49 1.79 1.77", "Se 1.30 -1.32 1.77", "Se -0.48 1.62 -1.51", "Se 1.16 -1.22 -1.51", "Se -2.27 -1.31 -1.80", "Mo 2.90 -0.33 0.09", "Mo 1.17 2.67 0.09", "Mo -3.83 -0.32 -0.09", "Mo -2.19 -3.15 -0.09", "Mo 1.25 -3.21 0.03", "Mo -2.15 2.68 0.03", "Se 2.81 1.62 1.71", "Se 2.77 1.60 -1.54"], "next_states_found": [{"higher_by_eV": {"HSE06": 0.02}, "net_spin_μB": 3, "structure": "One Cu lies 0.20 Å along the normal and 0.49 Å sideways from a site of Mo, with 5 Se at 2.42 (×3), 2.43 and 2.63 Å and 3 Mo at 2.96 (×2) and 3.41 Å. From it, that site's other neighbours are 1 Se at 3.27 Å. Its moments are opposed (a broken-symmetry state), so this isn't a true gap between multiplets."}, {"higher_by_eV": {"HSE06": 0.29}, "net_spin_μB": 5, "structure": "One Cu lies 0.21 Å along the normal and 0.47 Å sideways from a site of Mo, with 5 Se at 2.41 (×2), 2.44 (×2) and 2.60 Å and 2 Mo at 2.98 Å. From it, that site's other neighbours are 1 Se at 3.31 Å."}]}], "lowest_neutral_shapes_of_the_search": [{"method": "r²SCAN+rVV10, roughly, in the small cell", "above_the_lowest_eV": 0.0, "net_spin_μB": 5, "structure": "One Cu lies on a site of Mo, with 6 Se at 2.52 (×5) and 2.53 Å and 6 Mo at 3.38 Å."}, {"method": "r²SCAN+rVV10, roughly, in the small cell", "above_the_lowest_eV": 0.05, "net_spin_μB": 3, "structure": "One Cu lies 0.24 Å along the normal and 0.48 Å sideways from a site of Mo, with 5 Se at 2.37 (×4) and 2.61 Å and 3 Mo at 2.99 (×2) and 3.43 Å. From it, that site's other neighbours are 1 Se at 3.34 Å."}, {"method": "r²SCAN+rVV10, roughly, in the small cell", "above_the_lowest_eV": 0.22, "net_spin_μB": 3, "structure": "One Cu lies 0.30 Å sideways from a site of Mo, with 6 Se at 2.46 (×2), 2.49 (×2) and 2.63 (×2) Å and 3 Mo at 3.08, 3.14 and 3.34 Å."}, {"method": "r²SCAN+rVV10, roughly, in the small cell", "above_the_lowest_eV": 1.45, "net_spin_μB": 1, "structure": "One Se lies 0.15 Å beyond the sheet's outer plane of atoms, in a hollow, with 1 Cu at 2.29 Å and 2 Se at 2.42 Å. One Cu lies 0.48 Å along the normal and 0.59 Å sideways from a site of Mo, with 4 Se at 2.26, 2.29 and 2.40 (×2) Å and 3 Mo at 2.88 (×2) and 3.40 Å. From it, that site's other neighbours are 2 Se at 3.44 and 3.46 Å. A site of Se is empty, and around it Mo–Mo is 3.26 Å, against 3.30 Å in the perfect sheet. Those two sites are 2.53 Å apart."}], "run_times": ["r²SCAN+rVV10 single point in our DFT code (48 atoms): 16 s on 4 vCPUs (AMD EPYC).", "r²SCAN+rVV10 rough relaxations of the search, up to eight in turn, in our DFT code, 26 runs (48 atoms): 70 to 1,488 s each on 4 vCPUs (AMD EPYC, Intel Xeon).", "relaxations with a learned potential, and not DFT (48 atoms): 4 s on one shared H100.", "relaxations with the learned potential PET-MAD, and not DFT (48 atoms): 129 s on 16 vCPUs (AMD EPYC).", "r²SCAN+rVV10 single point in our DFT code, 7 runs (108 atoms): 37 to 258 s each on 16 vCPUs (AMD EPYC, Intel Xeon).", "r²SCAN+rVV10 relaxation in our DFT code, 21 runs (108 atoms): 56 to 554 s each on 16 vCPUs (AMD EPYC, Intel Xeon).", "HSE06 single point in our DFT code (108 atoms): 18 s on one H200.", "HSE06 relaxation in our DFT code, 29 runs (108 atoms): 14 to 36 s each on one H200.", "HSE06 search for a lower electronic state in our DFT code, 5 runs (108 atoms): 41 to 60 s each on one H200.", "r²SCAN+rVV10 search for a lower electronic state in our DFT code, 9 runs (108 atoms): 241 to 2,452 s each on 16 vCPUs (AMD EPYC, Intel Xeon).", "screened hybrid single point in our DFT code (108 atoms): 23 s on one H200.", "screened hybrid single point with a search for a lower electronic state in our DFT code, 5 runs (108 atoms): 93 to 124 s each on one H200.", "rev-vdW-DF2 single point in our DFT code (108 atoms): 30 s on 16 vCPUs (AMD EPYC).", "rev-vdW-DF2 relaxation with a search for a lower electronic state in our DFT code, 5 runs (108 atoms): 148 to 579 s each on 16 vCPUs (AMD EPYC, Intel Xeon).", "r²SCAN+rVV10 spin–orbit single point in our DFT code (108 atoms): 14 s on one H200.", "r²SCAN+rVV10 spin–orbit single point with a search for a lower electronic state in our DFT code, 5 runs (108 atoms): 39 to 54 s each on one H200.", "r²SCAN+rVV10 single point in our DFT code (243 atoms): 17 s on one H200.", "r²SCAN+rVV10 relaxation in our DFT code, 5 runs (243 atoms): 22 to 29 s each on one H200.", "HSE06 search for a lower electronic state in our DFT code (108 atoms): 1,780 s on 32 vCPUs (Intel Xeon)."]}